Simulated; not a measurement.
{"material": "amorphous Al₆₁Ti₁₇Zr₁₅Si₇ oxide", "family": "amorphous high-κ oxides", "design": {"base": "Al", "second": "Ti", "second_percent": 17, "third": "Si", "third_percent": 7, "fourth": "Zr", "fourth_percent": 15, "nitrogen": 0}, "nominal_atomic_percent": {"Al": 22.63, "O": 62.89, "Si": 2.6, "Ti": 6.31, "Zr": 5.57}, "method": "One cell of this glass, which learned potentials quenched from the melt and DFT then relaxed. One cell's values scatter about the glass's. Springs kept the hot anions from pairing. So fast a quench leaves more disorder than a real glass has, and the composition may really crystallise or unmix. VASP then calculated the cells in r²SCAN+rVV10 at one k-point, without spin. A cell counts as relaxed if no force is over 0.15 eV/Å. A learned potential proposes how the ions follow a strain or a field, and directions in which it slides are pinned. That can leave one cell's modulus a fifth too high. The moduli are Voigt's averages, an upper bound. Neighbours are counted within 1.32 times the cation's usual distance to its three nearest anions, and their means are over the cations. The mean bond length averages each kind of bond's median. The formation energy is from the elements' crystals and molecules, whose runs had their own cutoff and k-meshes, with no correction. The electrons' responses are plain r²SCAN's. The spectrum is of independent electrons on a finer mesh, with the empty bands raised by HSE06's shift. Tauc's line is fitted where α is 30,000 to 200,000 per cm, and no gap is given where it ends well below the cells' lowest transitions. The index is at 633 nm, from ε∞ in a finite field, with that spectrum's dispersion.", "check_against_measurements": {"summary": "Against measurements on dense films and bulk glasses of oxides and oxynitrides, this method's mean error, and its root-mean-square error in a change, were: density 1% low and 5% (45 cases); Young's modulus 18% low and 21% (29 cases); index 1% high and 3% (34 cases); dielectric constant κ 3% low and 37% (76 cases); Tauc gap 13% low and 23% (31 cases, and 1 with no value). Over amorphous materials of all sorts, they were 1% high and 2% for 50 bond lengths, and 1% high and 13% for 53 coordination numbers. No formation energy or thermal conductivity was compared.", "properties": {"density": {"bar": "met", "least_change_taken_as_resolved": "12%"}, "Young's modulus": {"bar": "missed, with an error in a change of 21% (23% among films), against a bar of 11% and 64% for predicting no change", "least_change_taken_as_resolved": "26%"}, "refractive index": {"bar": "missed, with an error in a change of 4.1% among films, against a bar of 3.5% and 19% for predicting no change", "least_change_taken_as_resolved": "7%"}, "dielectric constant κ": {"bar": "missed, with an error in a change of 37% (45% among films), against a bar of 15% and 90% for predicting no change", "least_change_taken_as_resolved": "57%"}, "Tauc gap": {"bar": "missed, with an error in a change of 23%, against a bar of 9% and 39% for predicting no change", "least_change_taken_as_resolved": "26%"}, "mean bond length": {"bar": "missed, with an error in a change of 2.7% among films, against a bar of 2% and 22% for predicting no change", "least_change_taken_as_resolved": "4%"}, "mean coordination number": {"bar": "missed, with an error in a change of 13% (15% among films), against a bar of 10% and 69% for predicting no change", "least_change_taken_as_resolved": "17%"}}}, "atoms_in_the_cell": {"Al": 22, "O": 63, "Si": 2, "Ti": 7, "Zr": 6}, "density_g_per_cm3": 3.725, "youngs_modulus_gpa": 138.017, "mean_coordination": 5.027, "mean_bond_length_angstrom": 1.894, "formation_energy_ev_per_atom": -3.287, "static_dielectric_constant": 13.194, "refractive_index": 1.904, "tauc_gap_ev": 4.605, "bulk_modulus_gpa": 107.436, "shear_modulus_gpa": 53.666, "electronic_dielectric_constant": 3.517, "hse06_gap_between_levels_at_gamma_ev": 4.34, "failures": [], "structure_from_the_learned_potential": {"cubic_cell_side_angstrom": 10.419, "positions_angstrom": {"Al": [[0.795, 4.068, 4.405], [10.32, 6.545, 2.832], [5.942, 6.281, 3.157], [2.031, 10.18, 1.318], [8.62, 4.642, 1.042], [0.781, 10.353, 8.81], [6.858, 4.134, 5.607], [1.273, 4.364, 1.316], [10.271, 4.574, 7.248], [1.923, 7.906, 7.804], [5.701, 0.395, 9.095], [1.368, 1.78, 3.082], [8.995, 6.49, 5.96], [4.823, 6.999, 8.613], [3.013, 6.377, 3.697], [3.173, 5.732, 6.372], [8.531, 2.367, 3.469], [3.307, 0.202, 6.87], [9.624, 2.704, 9.621], [8.272, 9.381, 7.409], [4.139, 5.567, 1.163], [1.678, 7.317, 0.47]], "O": [[2.008, 2.775, 1.527], [7.437, 4.05, 10.152], [8.642, 5.896, 2.353], [4.301, 6.956, 2.543], [8.432, 0.302, 6.048], [5.565, 2.008, 9.875], [9.726, 6.213, 7.652], [2.236, 1.566, 6.766], [5.061, 9.68, 2.569], [8.869, 1.415, 0.047], [6.48, 7.568, 1.65], [7.864, 7.663, 8.421], [0.705, 4.995, 2.857], [3.191, 0.65, 0.301], [9.125, 3.719, 8.253], [3.739, 9.675, 5.396], [0.613, 0.431, 2.248], [2.821, 0.586, 2.99], [9.887, 9.36, 8.165], [3.209, 6.683, 7.863], [1.048, 7.48, 9.237], [8.63, 8.849, 0.088], [6.438, 3.16, 7.123], [7.612, 2.693, 4.933], [4.794, 0.845, 7.579], [8.377, 8.181, 6.095], [8.815, 8.668, 2.593], [7.132, 0.139, 8.104], [10.181, 3.938, 0.427], [6.216, 9.96, 5.041], [0.716, 9.96, 0.062], [7.849, 3.311, 2.096], [9.866, 7.036, 4.49], [4.514, 6.939, 10.341], [4.484, 4.107, 0.074], [8.327, 0.674, 3.048], [2.118, 2.794, 4.324], [0.136, 7.289, 1.268], [5.34, 9.445, 10.113], [4.898, 2.384, 2.031], [1.63, 7.525, 3.561], [7.618, 5.479, 6.387], [2.772, 8.57, 1.099], [3.48, 4.771, 2.835], [1.35, 7.648, 6.209], [10.0, 4.691, 5.548], [5.702, 5.465, 8.438], [4.918, 1.83, 4.819], [2.309, 5.668, 0.701], [0.596, 1.77, 8.755], [2.263, 9.645, 7.987], [0.029, 9.523, 4.696], [4.037, 4.188, 6.573], [1.433, 4.038, 7.561], [2.23, 5.198, 4.985], [5.385, 8.075, 7.291], [6.522, 7.491, 4.356], [3.991, 6.878, 5.198], [3.048, 2.733, 9.035], [5.785, 4.796, 4.367], [8.677, 6.189, 10.254], [10.254, 2.663, 3.598], [5.903, 5.095, 1.768]], "Si": [[1.861, 2.545, 7.956], [0.728, 8.113, 4.807]], "Ti": [[5.271, 8.256, 5.528], [6.188, 3.395, 1.126], [4.783, 8.515, 1.12], [8.198, 7.492, 1.344], [9.486, 7.732, 9.255], [3.617, 2.298, 0.616], [4.372, 0.272, 3.862]], "Zr": [[7.744, 5.404, 8.528], [4.904, 3.519, 8.449], [8.296, 9.386, 4.43], [9.336, 10.406, 1.294], [6.642, 1.21, 6.247], [3.964, 3.625, 4.444]]}}, "structure_relaxed_by_dft": {"cubic_cell_side_angstrom": 10.423, "positions_angstrom": {"Al": [[0.792, 4.082, 4.403], [10.326, 6.563, 2.827], [5.93, 6.256, 3.171], [2.02, 10.188, 1.314], [8.612, 4.651, 1.04], [0.779, 10.351, 8.825], [6.872, 4.135, 5.622], [1.267, 4.364, 1.317], [10.268, 4.581, 7.237], [1.926, 7.904, 7.802], [5.691, 0.386, 9.092], [1.366, 1.788, 3.084], [9.01, 6.505, 5.957], [4.826, 7.008, 8.619], [3.01, 6.372, 3.705], [3.186, 5.744, 6.366], [8.528, 2.377, 3.467], [3.304, 0.181, 6.873], [9.639, 2.707, 9.617], [8.267, 9.366, 7.432], [4.142, 5.557, 1.169], [1.695, 7.318, 0.475]], "O": [[2.015, 2.784, 1.535], [7.423, 4.073, 10.153], [8.65, 5.905, 2.354], [4.295, 6.942, 2.539], [8.438, 0.308, 6.071], [5.554, 2.01, 9.854], [9.744, 6.225, 7.652], [2.256, 1.559, 6.76], [5.052, 9.652, 2.583], [8.872, 1.419, 0.036], [6.468, 7.57, 1.647], [7.886, 7.67, 8.441], [0.721, 5.017, 2.857], [3.143, 0.653, 0.25], [9.135, 3.737, 8.264], [3.727, 9.665, 5.403], [0.605, 0.453, 2.236], [2.822, 0.584, 2.975], [9.888, 9.359, 8.179], [3.216, 6.685, 7.86], [1.066, 7.474, 9.245], [8.625, 8.845, 0.095], [6.435, 3.157, 7.122], [7.608, 2.693, 4.933], [4.792, 0.82, 7.573], [8.379, 8.189, 6.099], [8.818, 8.673, 2.597], [7.122, 0.122, 8.108], [10.18, 3.941, 0.43], [6.229, 9.945, 5.045], [0.697, 9.925, 0.066], [7.847, 3.32, 2.096], [9.869, 7.073, 4.482], [4.503, 6.932, 10.347], [4.492, 4.102, 0.085], [8.331, 0.681, 3.052], [2.107, 2.8, 4.335], [0.145, 7.297, 1.258], [5.338, 9.456, 10.131], [4.904, 2.359, 1.994], [1.637, 7.533, 3.554], [7.629, 5.488, 6.395], [2.773, 8.581, 1.106], [3.488, 4.762, 2.852], [1.349, 7.652, 6.21], [9.998, 4.722, 5.536], [5.711, 5.484, 8.441], [4.906, 1.809, 4.804], [2.312, 5.663, 0.705], [0.611, 1.763, 8.768], [2.257, 9.641, 7.996], [0.059, 9.556, 4.693], [4.035, 4.19, 6.582], [1.424, 4.025, 7.537], [2.227, 5.211, 4.991], [5.389, 8.083, 7.302], [6.522, 7.46, 4.354], [3.997, 6.885, 5.197], [3.053, 2.758, 9.031], [5.785, 4.784, 4.386], [8.685, 6.196, 10.268], [10.251, 2.689, 3.587], [5.905, 5.092, 1.775]], "Si": [[1.866, 2.54, 7.949], [0.747, 8.134, 4.803]], "Ti": [[5.305, 8.248, 5.523], [6.186, 3.39, 1.109], [4.782, 8.502, 1.127], [8.19, 7.506, 1.359], [9.523, 7.735, 9.288], [3.613, 2.287, 0.601], [4.356, 0.24, 3.874]], "Zr": [[7.757, 5.433, 8.533], [4.914, 3.543, 8.453], [8.345, 9.414, 4.448], [9.328, 10.414, 1.29], [6.644, 1.197, 6.253], [3.96, 3.613, 4.46]]}}, "run_times": ["melt and quench on the learned potential PET-MAD-S 1.6 (with VASP's single points, to correct its pressure), 6 runs (97 to 100 atoms): 2,887 to 11,517 s each on 4 vCPUs (AMD EPYC, Intel Xeon).", "r²SCAN+rVV10 relaxation in VASP, 6 runs (97 to 100 atoms): 304 to 870 s each on 16 vCPUs (AMD EPYC, Intel Xeon).", "r²SCAN response to a field in VASP, 4 runs (97 to 100 atoms): 552 to 1,126 s each on 16 vCPUs (AMD EPYC, Intel Xeon).", "r²SCAN+rVV10 force constants in VASP, 4 runs (97 to 100 atoms): 530 to 852 s each on 16 vCPUs (AMD EPYC).", "r²SCAN+rVV10 elastic constants in VASP, 6 runs (97 to 100 atoms): 561 to 1,998 s each on 16 vCPUs (AMD EPYC, Intel Xeon).", "HSE06 levels in VASP, 4 runs (97 to 100 atoms): 110 to 210 s each on 16 vCPUs (AMD EPYC, Intel Xeon).", "r²SCAN optical spectrum in VASP, 4 runs (97 to 100 atoms): 545 to 1,011 s each on 16 vCPUs (AMD EPYC, Intel Xeon)."]}